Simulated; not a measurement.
{"material": "Cmcm Nb₂B₃(010) on I4/mcm Fe₂B(001)", "family": "joints between two conductors", "design": {"substrate": "Fe2B", "film": "Nb2B3", "fit": 1}, "method": "One abrupt interface between two stoichiometric slabs in vacuum, at 0 K, with the film strained to the substrate. Indices are on the axes of each space group's standard setting. Each crystal was relaxed beforehand in r²SCAN+rVV10 in VASP. The learned potential PET-MAD ranked its faces and endings, and with D3 chose the arrangement, and but for magnetic metals and some other magnets set the film's thinning and inner displacements and each slab's far face, which DFT holds as they are. r²SCAN+rVV10 in our DFT code (PAW, 480 eV, dipole correction) relaxed up to 6 Å on each side of the interface, and the same atoms of each slab alone, for up to three pairs of endings. The values are those of the pair with the highest work of separation less the cost of its two cuts, which is the potential's less what the bare slabs gain in DFT.", "check_against_measurements": {"summary": "The works were compared with published values for 30 pairs. The 6 pairs of solid elements, whose values rest on estimated surface energies, were 0.27 J/m² off (root mean square), but the 24 of a metal on a carbide, nitride or boride, mostly measured as liquid drops and then raised by 28% (the median by which the solid metals' calculated surface energies exceed their liquids' measured surface tensions), were 1.3 J/m² too high on average, and their differences hardly beat predicting none (1.15 against 1.26 J/m²). The work functions of 41 faces, nearly all of elements, were 0.31 eV off, and 0.11 eV too low on average. Works between other compounds, and the distance, are unchecked. About a fifth of the library was added after this comparison: most of its magnets, ordered alloys and semimetals, every crystal of over 24 atoms, and those with Pr, Nd or a noble gas.", "properties": {"work of separation": {"bar": "missed, with an error in a change of 1.18 J/m², against a bar of 0.45 and 1.44 for predicting no change", "least_change_taken_as_resolved": "1.45 J/m²"}, "contact potential": {"bar": "missed, with an error in a change of 0.41 eV, against a bar of 0.30 and 0.82 for predicting no change", "least_change_taken_as_resolved": "0.45 eV"}}}, "warnings": ["Nothing tests how far the two crystals would react in time, or whether this interface could be grown. Other faces, endings or oxygen contents can give very different values."], "substrate": {"formula": "Fe2B", "space_group": "I4/mcm", "lattice_lengths_A": [5.081, 5.081, 4.226], "face": "(001)", "cells_in_the_ending": 1, "outer_planes_before_relaxing": "B₂, Fe₄ at 1.1 Å, B₂ at 2.1 Å", "on_the_relaxed_bare_face": "each element's outermost atom lies at a depth of 0.0 Å for B and 0.7 Å for Fe", "bare_work_function_eV": 5.45}, "film": {"formula": "Nb2B3", "space_group": "Cmcm", "lattice_lengths_A": [3.302, 19.476, 3.123], "face": "(010)", "cells_in_the_ending": 1, "outer_planes_before_relaxing": "Nb, B at 0.7 Å, B at 1.7 Å, Nb at 2.6 Å", "on_the_relaxed_bare_face": "each element's outermost atom lies at a depth of 0.0 Å for Nb and 0.7 Å for B", "note": "The lattice lengths are the unstrained crystal's, and the bare levels the strained film's.", "bare_work_function_eV": 4.14}, "fit": "5 cells of Nb₂B₃(010) on 2 of Fe₂B(001), with [201] along [1-10], in 51.6 Å² and 172 atoms; the film is strained by +2.9% and −2.7% in the plane and +0.1% along its normal", "values": {"work_of_separation_J_per_m2": 4.9, "shortest_distance_across_A": 1.85, "contact_potential_eV": -1.31}, "standard_errors": {}, "definitions": {"work_of_separation_J_per_m2": "The energy to part the interface into two relaxed slabs, with the film still strained.", "shortest_distance_across_A": "The shortest distance between an atom of the substrate and one of the film.", "contact_potential_eV": "The film's work function less the substrate's, on the bare faces that join."}, "search": ["the learned potential PET-MAD, with D3's dispersion, relaxed 32 placings of 3 pairs of endings, and has a work of separation of 5.21 J/m² for this one", "Fe₂B ends, before relaxing and in one cell of its face, in B₂, Fe₄ at 1.1 Å, B₂ at 2.1 Å", "Nb₂B₃ ends, before relaxing and in one cell of its face, in Nb, B at 0.7 Å, B at 1.7 Å, Nb at 2.6 Å", "the potential has no spin, and was given Cr in place of Fe", "in the search, ferromagnetic Fe₂B kept its bulk's structure throughout"], "other_endings": ["in the same DFT with Fe₂B ending in B, Fe₄ at 1.1 Å, B₂ at 2.1 Å (the cut goes through a plane of B₂, and leaves it partly filled, with B), which ranks 0.81 J/m² behind: contact potential −1.14 eV and work of separation 4.46 J/m², with a bare work function of 5.28 eV for Fe₂B and Nb–B nearest across (its joined cell's furthest atom, of B, moved 0.27 Å)", "in the same DFT with Fe₂B ending in Fe₄, B₂ at 1.1 Å, Fe₄ at 2.1 Å, which ranks 1.51 J/m² behind: contact potential −0.63 eV and work of separation 4.17 J/m², with a bare work function of 4.76 eV for Fe₂B and Nb–Fe nearest across (its joined cell's furthest atom, of Fe, moved 0.35 Å)"], "bonding": "shortest distance across 1.85 Å (B–B, the film's atom first); contacts within 1.17 times their covalent radii and 0.7 Å of both atoms' shortest: B–B 1.9 per nm² at 1.85 Å, Nb–B 17.4 per nm² at 2.11–2.48 Å, Nb–Fe 15.5 per nm² at 2.79–2.86 Å", "structure": {"cell_A": [[5.081, 5.081, 0.0], [-5.081, 5.081, 0.0], [0.0, 0.0, 44.8]], "symbols": "Fe Fe Fe Fe B B Fe Fe Fe Fe B B Fe Fe Fe Fe B B Fe Fe Fe Fe B B Fe Fe Fe Fe B B Fe Fe Fe Fe B B Fe Fe Fe Fe B B Fe Fe Fe Fe B B Fe Fe Fe Fe B B Fe Fe Fe Fe B B Fe Fe Fe Fe B B Fe Fe Fe Fe B B Nb B B Nb B B Nb B B Nb Nb B B Nb B B Nb B B Nb Nb B B Nb B B Nb B B Nb Nb B B Nb B B Nb B B Nb Nb B B Nb B B Nb B B Nb Nb B B Nb B B Nb B B Nb Nb B B Nb B B Nb B B Nb Nb B B Nb B B Nb B B Nb Nb B B Nb B B Nb B B Nb Nb B B Nb B B Nb B B Nb", "substrate_atoms": 72, "positions_from_the_learned_potential_A": [[-3.39, 5.93, 6.94], [3.39, 4.23, 6.94], [-0.85, 6.77, 6.94], [0.85, 3.39, 6.94], [0.0, 0.0, 8.0], [-2.54, 7.62, 8.0], [-0.85, 8.47, 9.06], [0.85, 1.69, 9.06], [1.69, 4.23, 9.06], [-1.69, 5.93, 9.06], [2.54, 2.54, 10.11], [0.0, 0.0, 10.11], [-3.39, 5.93, 11.17], [3.39, 4.23, 11.17], [-0.85, 6.77, 11.17], [0.85, 3.39, 11.17], [0.0, 5.08, 12.23], [2.54, 2.54, 12.23], [-0.85, 8.47, 13.28], [0.85, 1.69, 13.28], [1.69, 4.23, 13.28], [-1.69, 5.93, 13.28], [2.54, 2.54, 14.34], [0.0, 5.08, 14.34], [-3.39, 5.93, 15.4], [3.39, 4.23, 15.4], [-0.85, 6.77, 15.4], [0.85, 3.39, 15.4], [-0.0, 5.08, 16.45], [2.54, 2.54, 16.45], [-0.85, 8.47, 17.51], [0.85, 1.69, 17.51], [1.69, 4.23, 17.51], [-1.69, 5.93, 17.51], [-2.54, 7.62, 18.57], [-0.0, 5.08, 18.57], [1.69, 5.93, 6.94], [-1.69, 4.23, 6.94], [-0.85, 1.69, 6.94], [0.85, 8.47, 6.94], [-0.0, 5.08, 8.0], [2.54, 7.62, 8.0], [-0.85, 3.39, 9.06], [0.85, 6.77, 9.06], [-3.39, 4.23, 9.06], [3.39, 5.93, 9.06], [2.54, 7.62, 10.11], [-0.0, 5.08, 10.11], [1.69, 5.93, 11.17], [-1.69, 4.23, 11.17], [-0.85, 1.69, 11.17], [0.85, 8.47, 11.17], [-0.0, 10.16, 12.23], [2.54, 7.62, 12.23], [-0.85, 3.39, 13.28], [0.85, 6.77, 13.28], [-3.39, 4.23, 13.28], [3.39, 5.93, 13.28], [2.54, 7.62, 14.34], [-0.0, 10.16, 14.34], [1.69, 5.93, 15.4], [-1.69, 4.23, 15.4], [-0.85, 1.69, 15.4], [0.85, 8.47, 15.4], [-0.0, 10.16, 16.45], [2.54, 7.62, 16.45], [-0.85, 3.39, 17.51], [0.85, 6.77, 17.51], [-3.39, 4.23, 17.51], [3.39, 5.93, 17.51], [2.54, 7.62, 18.57], [-0.0, 10.16, 18.57], [-1.02, 7.11, 37.86], [-3.05, 6.1, 37.16], [-1.53, 5.59, 36.2], [2.54, 2.54, 35.3], [-1.53, 5.59, 34.41], [-3.05, 6.1, 33.52], [-1.02, 7.12, 32.64], [-3.05, 6.1, 31.73], [-1.52, 5.59, 30.76], [2.54, 2.54, 30.03], [-1.52, 5.59, 28.18], [2.54, 2.54, 27.46], [-1.02, 7.12, 26.48], [-3.05, 6.1, 25.58], [-1.02, 7.13, 24.7], [2.54, 2.54, 23.8], [-0.51, 8.66, 22.9], [2.54, 2.54, 21.97], [-1.02, 7.13, 21.15], [3.07, 4.08, 20.16], [-2.03, 4.06, 37.86], [1.01, 8.13, 37.16], [2.54, 7.62, 36.2], [-3.56, 4.58, 35.3], [2.54, 7.62, 34.41], [1.02, 8.13, 33.52], [-2.03, 4.07, 32.64], [1.02, 8.13, 31.73], [-2.54, 2.54, 30.76], [-3.56, 4.58, 30.03], [-2.54, 2.54, 28.18], [-3.56, 4.58, 27.46], [-2.03, 4.07, 26.48], [1.02, 8.13, 25.58], [-2.04, 4.06, 24.71], [-3.56, 4.57, 23.79], [-1.55, 5.6, 22.94], [-3.57, 4.57, 21.97], [-2.04, 4.05, 21.16], [-3.07, 6.08, 20.17], [2.03, 6.1, 37.86], [-0.0, 5.08, 37.16], [1.52, 4.57, 36.2], [0.51, 6.61, 35.3], [1.52, 4.57, 34.41], [-0.0, 5.08, 33.52], [2.03, 6.1, 32.64], [0.0, 5.08, 31.73], [1.52, 4.57, 30.76], [0.51, 6.61, 30.03], [1.52, 4.57, 28.18], [0.51, 6.61, 27.46], [2.03, 6.1, 26.48], [0.0, 5.08, 25.58], [2.03, 6.1, 24.71], [0.5, 6.61, 23.81], [-2.54, 2.54, 22.92], [0.53, 6.67, 22.03], [2.04, 6.11, 21.16], [0.98, 8.16, 20.16], [1.01, 3.05, 37.86], [-1.02, 2.03, 37.16], [0.51, 1.53, 36.2], [-0.51, 3.56, 35.3], [0.51, 1.53, 34.41], [-1.02, 2.03, 33.52], [1.02, 3.05, 32.64], [-1.02, 2.04, 31.73], [0.51, 1.53, 30.76], [-0.51, 3.56, 30.03], [0.51, 1.53, 28.18], [-0.51, 3.56, 27.46], [1.02, 3.05, 26.48], [-1.02, 2.04, 25.58], [1.02, 3.04, 24.7], [-0.51, 3.55, 23.81], [1.55, 4.57, 22.94], [-0.53, 3.49, 22.03], [1.01, 3.03, 21.15], [-0.0, 5.08, 20.49], [5.08, 5.08, 37.86], [3.05, 4.06, 37.16], [-0.51, 8.64, 36.2], [3.55, 5.59, 35.3], [-0.51, 8.64, 34.41], [3.05, 4.07, 33.52], [0.0, 0.0, 32.64], [3.05, 4.07, 31.73], [-0.51, 8.64, 30.76], [3.56, 5.59, 30.03], [-0.51, 8.64, 28.18], [3.56, 5.59, 27.46], [-0.0, 0.0, 26.48], [3.05, 4.07, 25.58], [-0.0, 0.0, 24.7], [3.56, 5.6, 23.79], [0.51, 1.51, 22.9], [3.56, 5.6, 21.97], [5.08, 5.08, 21.08], [-0.99, 2.01, 20.17]], "relaxed_positions_A": [[-3.39, 5.93, 6.94], [3.39, 4.23, 6.94], [-0.85, 6.77, 6.94], [0.85, 3.39, 6.94], [0.0, 0.0, 8.0], [-2.54, 7.62, 8.0], [-0.85, 8.47, 9.06], [0.85, 1.69, 9.06], [1.69, 4.23, 9.06], [-1.69, 5.93, 9.06], [2.54, 2.54, 10.11], [0.0, 0.0, 10.11], [-3.39, 5.93, 11.17], [3.39, 4.23, 11.17], [-0.85, 6.77, 11.17], [0.85, 3.39, 11.17], [0.0, 5.08, 12.23], [2.54, 2.54, 12.23], [-0.85, 8.47, 13.28], [0.85, 1.69, 13.28], [1.69, 4.23, 13.28], [-1.69, 5.93, 13.28], [2.54, 2.54, 14.31], [-0.0, 5.08, 14.39], [-3.38, 5.94, 15.43], [3.38, 4.22, 15.43], [-0.87, 6.81, 15.41], [0.87, 3.35, 15.41], [-0.0, 5.08, 16.3], [2.54, 2.54, 16.53], [-0.81, 8.55, 17.62], [0.81, 1.62, 17.62], [1.69, 4.21, 17.56], [-1.7, 5.95, 17.56], [-2.54, 7.62, 18.35], [-0.0, 5.08, 18.01], [1.69, 5.93, 6.94], [-1.69, 4.23, 6.94], [-0.85, 1.69, 6.94], [0.85, 8.47, 6.94], [0.0, 5.08, 8.0], [2.54, 7.62, 8.0], [-0.85, 3.39, 9.06], [0.85, 6.77, 9.06], [-3.39, 4.23, 9.06], [3.39, 5.93, 9.06], [2.54, 7.62, 10.11], [0.0, 5.08, 10.11], [1.69, 5.93, 11.17], [-1.69, 4.23, 11.17], [-0.85, 1.69, 11.17], [0.85, 8.47, 11.17], [0.0, 10.16, 12.23], [2.54, 7.62, 12.23], [-0.85, 3.39, 13.28], [0.85, 6.77, 13.28], [-3.39, 4.23, 13.28], [3.39, 5.93, 13.28], [2.54, 7.62, 14.31], [-0.0, 10.16, 14.38], [1.73, 5.95, 15.41], [-1.73, 4.21, 15.41], [-0.87, 1.7, 15.43], [0.86, 8.46, 15.43], [-0.0, 10.16, 16.35], [2.54, 7.62, 16.53], [-0.87, 3.38, 17.56], [0.87, 6.78, 17.56], [-3.47, 4.27, 17.63], [3.46, 5.89, 17.63], [2.54, 7.62, 18.36], [-0.0, 10.16, 19.05], [-1.02, 7.11, 37.74], [-3.06, 6.09, 37.04], [-1.53, 5.59, 36.08], [2.53, 2.54, 35.18], [-1.53, 5.59, 34.29], [-3.05, 6.1, 33.4], [-1.02, 7.12, 32.52], [-3.05, 6.1, 31.61], [-1.53, 5.59, 30.64], [2.54, 2.54, 29.91], [-1.53, 5.59, 28.06], [2.54, 2.54, 27.34], [-1.02, 7.12, 26.36], [-3.05, 6.1, 25.46], [-1.02, 7.12, 24.57], [2.54, 2.54, 23.65], [-0.51, 8.65, 22.76], [2.54, 2.54, 21.84], [-1.0, 7.12, 20.97], [3.07, 4.05, 20.06], [-2.04, 4.06, 37.74], [1.01, 8.13, 37.04], [2.53, 7.62, 36.08], [-3.56, 4.57, 35.18], [2.53, 7.62, 34.29], [1.01, 8.13, 33.4], [-2.04, 4.07, 32.52], [1.01, 8.13, 31.61], [-2.54, 2.54, 30.64], [-3.56, 4.57, 29.91], [-2.55, 2.54, 28.06], [-3.56, 4.57, 27.34], [-2.04, 4.07, 26.36], [1.01, 8.13, 25.46], [-2.04, 4.07, 24.57], [-3.56, 4.58, 23.65], [-1.53, 5.6, 22.76], [-3.56, 4.57, 21.83], [-2.03, 4.09, 20.97], [-3.07, 6.11, 20.06], [2.03, 6.1, 37.74], [-0.01, 5.08, 37.04], [1.52, 4.57, 36.08], [0.5, 6.61, 35.18], [1.52, 4.57, 34.29], [-0.01, 5.08, 33.4], [2.03, 6.1, 32.52], [-0.0, 5.08, 31.61], [1.52, 4.57, 30.64], [0.5, 6.61, 29.91], [1.52, 4.57, 28.06], [0.5, 6.61, 27.34], [2.03, 6.1, 26.36], [-0.0, 5.08, 25.46], [2.03, 6.1, 24.57], [0.5, 6.61, 23.65], [-2.54, 2.54, 22.76], [0.52, 6.62, 21.84], [2.03, 6.08, 20.97], [1.02, 8.15, 20.07], [1.01, 3.05, 37.74], [-1.02, 2.03, 37.04], [0.5, 1.52, 36.08], [-0.52, 3.56, 35.18], [0.5, 1.53, 34.29], [-1.02, 2.03, 33.4], [1.01, 3.05, 32.52], [-1.02, 2.03, 31.61], [0.5, 1.53, 30.64], [-0.51, 3.56, 29.91], [0.5, 1.53, 28.06], [-0.51, 3.56, 27.34], [1.01, 3.05, 26.36], [-1.02, 2.04, 25.46], [1.01, 3.05, 24.57], [-0.51, 3.55, 23.65], [1.53, 4.57, 22.76], [-0.53, 3.55, 21.84], [0.99, 3.05, 20.97], [-0.0, 5.08, 20.12], [5.07, 5.08, 37.74], [3.04, 4.06, 37.04], [-0.52, 8.64, 36.08], [3.55, 5.59, 35.18], [-0.52, 8.64, 34.29], [3.04, 4.07, 33.4], [-0.0, 0.0, 32.52], [3.04, 4.07, 31.61], [-0.51, 8.64, 30.64], [3.55, 5.59, 29.91], [-0.51, 8.64, 28.06], [3.55, 5.59, 27.34], [-0.01, 0.0, 26.36], [3.04, 4.07, 25.46], [-0.0, 0.0, 24.57], [3.55, 5.59, 23.65], [0.5, 1.52, 22.76], [3.55, 5.6, 21.83], [5.08, 5.08, 20.9], [-1.03, 2.01, 20.07]], "largest_force_eV_per_A": 0.043}, "run_times": ["structure search with the learned potential PET-MAD and D3 (172 atoms): 186 s on 16 vCPUs (AMD EPYC).", "r²SCAN+rVV10 relaxation of a slab in our DFT code, 6 runs (72 to 172 atoms): 84 to 3,711 s each on 16 vCPUs (AMD EPYC, Intel Xeon).", "r²SCAN+rVV10 single point of a slab in our DFT code, 3 runs (172 atoms): 841 to 1,321 s each on 60 vCPUs (Intel Xeon).", "r²SCAN+rVV10 single point of a slab in our DFT code, 3 runs (72 atoms): 170 to 504 s each on 16 vCPUs (AMD EPYC, Intel Xeon).", "r²SCAN+rVV10 relaxation of a slab in our DFT code (100 atoms): 243 s on 16 vCPUs (Intel Xeon).", "r²SCAN+rVV10 single point of a slab in our DFT code (100 atoms): 403 s on 16 vCPUs (AMD EPYC)."]}